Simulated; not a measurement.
{"formula": "CaIr2", "space_group": "Fd-3m", "property": "electron–phonon coupling and superconductivity", "method": {"name": "An attempt at harmonic phonons and their coupling to the electrons by linear response in r²SCAN, without spin–orbit coupling", "program": "dft", "known_error": "In our tests, several metals that have been made had an imaginary phonon in PBEsol, and of the 48 that didn't, three had one in r²SCAN."}, "notes": ["The run wasn't on the structure given, but on the one to which it relaxes again in r²SCAN without moments.", "The remaining notes are on the crystal's structure and ground state.", "A real form can lie above another if it is made at high pressure or temperature. DFT can also misrank two forms, as r²SCAN puts rutile above anatase, and hcp Co above bcc."], "caution": "The crystal's structure or ground state is in some doubt; see the notes after the results.", "values": {"electron_phonon_coupling_lambda": null, "superconducting_temperature_K": null}, "structure": {"origin_choice": 2, "cell": {"a": 7.53}, "sites": [["Ca", "8a", 0.125, 0.125, 0.125], ["Ir", "16d", 0.5, 0.5, 0.5]], "relaxed_in": "r²SCAN", "starting_structure": "a calculated one from the Materials Project"}, "measured": ["The measured superconducting critical temperature is 5.8 K, by specific heat, on a polycrystal (Haldolaarachchige et al., arXiv:1503.02744, 2015)."], "ground_state": {"method": "r²SCAN", "program": "dft", "energy_above_hull_meV_per_atom": 21, "magnetic_order": "ferromagnetic"}, "notes_on_the_results": {"notes": ["No value is given. The ground state has moments, which a run in PBEsol didn't keep, and this calculation is of the crystal without them.", "In r²SCAN it has an imaginary harmonic phonon, of 3.3i meV at q = (0.5, 0.5, 0.5) in the reciprocal axes of the cell that is given. The crystal may distort, or be held by its atoms' own motion, or the functional may be wrong. A mode this small can also come from too few k-points. Over the two modes of that frequency, Ir has 84% of the atoms' mean square displacement and Ca 16%. Of the mean square motion between Ir and its nearest neighbours (Ir), 33% is along the bonds and the rest across them. There were 3 runs, in which the phonons' mesh, the k-points and the Fermi surface's mesh stood for supercells of the following widths. At 13, 39 and 104 Å, some phonons came out imaginary between the calculated wavevectors. At 16, 32 and 117 Å, a calculated phonon was imaginary, at 0.9i meV. At 21, 43 and 117 Å, a calculated phonon was imaginary, at 3.3i meV.", "The remaining notes are on the crystal's structure and ground state.", "The crystal lies 21 meV per atom above another structure of this formula, one built by analogy with a form of MgIr₂, in space group P6_3/mmc.", "DFT often gives a metal weak moments that the real one lacks, so this one's may not be real.", "Spin–orbit coupling takes the ground state's density of states at the Fermi level from 0.61 to 0.90 per eV per atom. So large a change may come from a sharp peak, and is then unreliable.", "Spin–orbit coupling takes the ground state's largest spin moment from 0.22 to 0.10 μB."]}, "run_times": {"this_property": ["r²SCAN single point, 2 runs (6 atoms): 5 s (5×5×5 k-mesh) and 9 s (1,024 k-points) on 4 vCPUs (AMD EPYC).", "r²SCAN relaxation (6 atoms, 7×7×7 k-mesh, 4 steps): 8 s on 4 vCPUs (AMD EPYC).", "r²SCAN DFPT electron–phonon coupling with its ground state, Boltzmann resistivity and Eliashberg equations, completed despite an imaginary phonon, 2 runs (6 atoms): 4.8 min (6×6×6 k-mesh, 3×3×3 q-mesh, 22×22×22 fine k- and q-mesh) and 11 min (432 k-points, 16-point q-mesh, 8,192-point fine k- and q-mesh) on 16 vCPUs (AMD EPYC).", "r²SCAN DFPT electron–phonon coupling with its ground state, Boltzmann resistivity and Eliashberg equations, stopped early after an imaginary phonon (6 atoms, 8×8×8 k-mesh, 4×4×4 q-mesh): 1.7 min on 60 vCPUs (Intel Xeon).", "Together these used 6.1 vCPU-hours."]}}